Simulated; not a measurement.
{"formula": "Ag3Cl4F", "space_group": "Cc", "property": "magnetic ground state among collinear orders", "method": {"name": "r²SCAN+rVV10", "program": "dft", "known_error": "On insulators without a U in our tests, it told rightly whether a magnet has a net moment or is an antiferromagnet in 124 of 135, missed measured ordered moments by 0.4 μB on average, and gave an order to 9 of 22 that really have none. Its competing phases and elements may have used any of our builds. Put on one zero, their energies agreed within 0.13 meV per atom in nine of ten, but about one magnetic run in fifty ended in another state."}, "notes": ["The moments are spins alone, and a site's is that within a sphere whose radius is about 0.4 of its atom's shortest bond.", "A label such as Ag1 counts that element's sites, in the structure's order."], "caution": "Some of these results are doubtful; see the notes after them.", "structure": {"cell": {"a": 12.121, "b": 6.288, "c": 10.022, "beta": 114.62}, "sites": [["Ag", "4a", 0, 0.0048, 0], ["Ag", "4a", 0.1519, 0.5084, 0.7367], ["Ag", "4a", 0.2533, 0.0155, 0.4331], ["Cl", "4a", 0.0489, 0.1742, 0.2787], ["Cl", "4a", 0.1524, 0.2893, 0.987], ["Cl", "4a", 0.2489, 0.205, 0.6869], ["Cl", "4a", 0.453, 0.1358, 0.0785], ["F", "4a", 0.3159, 0.3215, 0.381]], "relaxed_in": "r²SCAN+rVV10", "starting_structure": "a calculated one from the Alexandria database"}, "values": {"magnetic_order": "antiferromagnetic", "kind_of_order_is_decided_in_this_method": false, "net_moment_μB_per_formula_unit": 0.0, "site_moments_μB": {"Ag1": [0.04, -0.04], "Ag2": [0.23, -0.23], "Ag3": [0.25, -0.25], "Cl2": [0.09, -0.09], "Cl3": [0.08, -0.08]}, "list_of_orders": [{"order": "the ground state's order (spins opposed in all of the Ag2–Ag3 pairs at 3.51 Å, all at 4.51 Å, none at 4.85 Å and none at 4.90 Å)", "energy_meV_per_magnetic_atom": -6.3}, {"order": "spins opposed in none of the Ag2–Ag3 pairs at 3.51 Å, all at 4.51 Å, none at 4.85 Å and none at 4.90 Å", "energy_meV_per_magnetic_atom": -1.0}, {"order": "spins opposed in all of the Ag2–Ag3 pairs at 3.51 Å, all at 4.51 Å, all at 4.85 Å and all at 4.90 Å", "energy_meV_per_magnetic_atom": 0}, {"order": "spins opposed in none of the Ag2–Ag3 pairs at 3.51 Å, all at 4.51 Å, all at 4.85 Å and all at 4.90 Å (0.2 μB on only half of the Ag)", "energy_meV_per_magnetic_atom": 2.2}]}, "ground_state": {"method": "r²SCAN+rVV10", "program": "dft", "energy_above_hull_meV_per_atom": 43}, "notes_on_the_results": {"notes": ["A second start reached a lower form with another magnetic state, so the kind of order isn't decided.", "By their coarse meshes of k-points, the list's energies can be several meV off.", "The crystal's relaxation moved far from the starting structure.", "Started from a learned potential's guess instead, DFT relaxes the crystal into another form, with space group Cc and 20.99 Å³ per atom, which is 14 meV per atom lower. That form has no moments.", "Another structure of this formula, one from Alexandria in space group Cc too but with its atoms arranged differently, lies 14 meV per atom below the crystal.", "Spins are opposed in all of the Ag2–Ag3 pairs at 3.51 Å and in all at 3.77 Å. The spins form (101) layers 1.2 to 1.8 Å apart, two up and two down.", "This is the lowest state found from 16 collinear starts. The list's distances and energies, per magnetic atom, are from rougher runs with fewer k-points, on the structure relaxed from parallel spins. With the full k-points, and relaxed only where that promised a gain, this state lies 6.3 meV per magnetic atom below the state that parallel spins led to. Relaxing this order promised next to no gain, so its structure is the one to which the parallel start relaxed. Some spins of a parallel start turned over by themselves, so there is no relaxed parallel state to compare with. The list leaves out the state without moments, which lies at +4.6. The atoms that count as magnetic here are 2/3 of the Ag.", "In r²SCAN+rVV10, a gap as narrow as this crystal's is often half the real one, or less."]}}